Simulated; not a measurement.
{"formula": "ThMgGe2", "space_group": "I4/mmm", "property": "optical response and colour of a metal", "method": {"name": "r²SCAN", "program": "dft", "known_error": "In our tests on 21 metals, its reflectance near 633 nm missed the measured one by 4 percentage points in the median, but by 19 to 28 in copper, TiN and AuAl₂, and in an earlier test by 38 in VN."}, "notes": ["The spectrum is that of independent particles, without local fields or spin–orbit coupling. The free electrons' damping isn't calculated, but taken as 0.1 eV. The transitions between bands are smeared by 0.1 eV, and their lifetimes, which would smooth peaks and dips, are left out.", "A reflectance is a flat surface's at normal incidence, and the colour is that of its mirror reflection in daylight. They and ε are means over polarisations. The film is free-standing and has that mean ε, and the sunlight is AM1.5G. The sphere is far smaller than the wavelength, and a value for a range is a mean over photon energy.", "The lowest plasmon is taken as the first energy at which ε₁ rises through zero with an ε₂ under 2, or under 5 if that zero is sharp. The strongest peak of energy loss can lie far higher. Over 8 eV ε₁ often grazes zero, so the plasmon can be many eV wide, and another zero could have counted. Its energy hasn't been tested against measurement."], "structure": {"cell": {"a": 4.146, "c": 21.193}, "sites": [["Th", "4e", 0, 0, 0.1074], ["Mg", "4d", 0, 0.5, 0.25], ["Ge", "4c", 0, 0.5, 0], ["Ge", "4e", 0, 0, 0.3356]], "relaxed_in": "r²SCAN", "starting_structure": "a calculated one from the Alexandria database"}, "values": {"unscreened_plasma_energy_of_free_electrons_eV": 2.18, "least_unscreened_plasma_energy_over_polarisations_eV": 0.92, "polarisation_of_plasmon_and_onset": "across c", "lowest_plasmon_eV": 14.68, "interband_onset_eV": null, "reflectance_percent": {"450 nm": 57, "550 nm": 50, "633 nm": 50, "650 nm": 51}, "permittivity_at_633_nm": {"ε1": 8.8, "ε2": 22}, "interband_ε2": {"0.5 eV": 79, "0.75 eV": 26, "1 eV": 28, "1.25 eV": 19, "1.5 eV": 22, "2 eV": 22, "3 eV": 20, "5 eV": 9.2}, "colour_CIELAB": {"L*": 77, "a*": 1, "b*": -6, "C*": 6}, "sunlight_absorbed_by_an_opaque_piece_percent": 45, "daylight_through_a_10_nm_film_percent": 19, "width_of_hyperbolic_range_eV": 0.0, "absorption_of_a_small_sphere_in_water_um2_per_um3": {"400 to 700 nm": 11, "700 to 1350 nm": 4.6}, "mean_interband_ε2_from_800_to_2500_nm": 29}, "ground_state": {"method": "r²SCAN", "program": "dft", "energy_above_hull_meV_per_atom": 39, "magnetic_order": "none"}, "notes_on_the_results": {"notes": ["The free electrons' plasma energy is 2.18 eV (2.6 across c and 0.9 along c). The plasmon is given for light polarised across c, where the crystal conducts best. That polarisation's ε₁ first rises through zero at 0.20 eV, but with an ε₂ of 149 that is too damped to count as a plasmon. The lowest zero that is sharp, or has little loss, is the plasmon at 14.68 eV.", "Up to 8 eV, the mean ε₂ of the transitions between bands has a local peak of 27 at 2.5 eV. For light polarised across c, the ε₂ of the transitions between bands is already over 1 at 0.3 eV, the lowest energy that is looked at, so no onset is given. A clear window, in which it stays under 1 just above the plasmon, is looked for only where the plasmon lies under 5 eV.", "At 633 nm, depending on the polarisation, it reflects 48% across c and 56% along c, a contrast of 8 points.", "The absorption of a small sphere of it in water has no strong, clear peak between 0.5 and 5 eV, but rises to 61 μm² per μm³ by 5 eV. The sphere's plasmon needs ε₁ near −3.5 and a small ε₂.", "From 3.71 eV to 4.50 eV, ε₁ is negative for one polarisation and positive for another, and that is the widest of several such stretches. But to count as hyperbolic it has to be larger in size than ε₂ in both, and no such range is 0.05 eV wide. Within that stretch it comes nearest at 4.24 eV, where ε is −4.9 + 8.3i across c and 3.0 + 11i along c."]}, "run_times": {"this_property": ["r²SCAN single point with independent-particle optics (8 atoms, 324 k-points, 162-point k-mesh for the optics, 127 bands, k·p interpolation between the k-points): 98 s on 4 vCPUs (Intel Xeon)."]}}